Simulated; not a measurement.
{"formula": "FeSbS", "space_group": "P2_1/c", "property": "point defect", "of": {"defect": "Cl on S's site"}, "method": {"name": "HSE06 supercell at one k-point, with the atoms held where r²SCAN left them after a search in PBEsol, and corrected for its size", "program": "VASP 6.6.1, with our DFT code for the band gap and the permittivities, and pydefect 0.10.1 for the correction", "known_error": "Twenty donors' levels were 0.13 eV from measured ones on average, but the eight deeper than 0.1 eV were 0.3 off and the worst 1.2."}, "notes": ["Charges from +1 to −1 were calculated, in a supercell of 72 atoms whose images lie 11.2 Å apart. There, at one mean-value k-point, away from Γ, VASP relaxed eleven defect structures with PBEsol, and then, with r²SCAN, the best at each charge that the defect held. A relaxation stops, often at its first step in the second functional, once it is predicted to gain under 4 meV more in the first or 8 meV in the second, and that gain is counted. One that runs out of steps may have up to 50 meV left. The size correction (after Kumagai and Oba) uses a static permittivity of 33 to 35 by axis.", "VASP then ran HSE06 on three of the defect's structures and on the perfect cell, with the atoms held. Those are the states that were stable in r²SCAN or might become so, and the hybrid hasn't tested any other charge. The valence-band top is the perfect cell's highest level, moved by r²SCAN's step from its k-point to the true top, and the gap of 1.3 eV is HSE06's by our DFT code. These values leave out spin–orbit coupling, which hardly changes the ground state's gap.", "HSE06 may make the gap of a non-magnetic compound of Fe far too wide, as it does pyrite's by over 1 eV, so levels may lie nearer one edge or both than is given."], "caution": "Some of these results are doubtful; see the notes after them.", "values": {"host_band_gap_eV": 1.31, "stable_charges": null, "transition_levels": null}, "structure": {"cell": {"a": 6.018, "b": 5.908, "c": 5.996, "beta": 112.19}, "sites": [["Fe", "4e", 0.1986, 0.0169, 0.1972], ["Sb", "4e", 0.3527, 0.6319, 0.1305], ["S", "4e", 0.1415, 0.137, 0.8288]], "relaxed_in": "r²SCAN", "starting_structure": "a measured one from the Crystallography Open Database"}, "ground_state": {"method": "r²SCAN", "program": "our DFT code", "energy_above_hull_meV_per_atom": 114, "magnetic_order": "none"}, "notes_on_the_results": {"notes": ["The defect seems to be neutral at every Fermi level, with no level found in the gap. No positive state was found to be stable in the gap. No negative state was found to be stable in the gap.", "Counting from the valence-band top, the study from r²SCAN's energies, in the same gap, has (+1/0) at 0.64 eV; (0/−1) at 1.29 eV.", "At a charge of 0, with one unpaired electron, it has 3 Fe at 2.28 to 2.34 Å and 1 Sb at 2.72 Å, where S had 3 Fe at 2.19 to 2.26 Å and 1 Sb at 2.59 Å.", "At a charge of 0, HSE06 leaves a force of 1.2 eV/Å, net of any in the perfect cell, on an atom, so that state might gain up to some tenths of an eV by relaxing.", "At a charge of 0 the host's own atoms have taken moments in the hybrid, which the runs without spin lack. That can make it far too stable, so these levels and energies can't be trusted.", "In our runs such a defect very seldom keeps an odd electron at every Fermi level, so another stable charge and its level may well have been missed. Only the nearest neighbours are listed, so longer bonds may be left out.", "The remaining notes are on the crystal's structure and ground state.", "Without spin–orbit coupling, a narrow gap in r²SCAN of a compound of Sb, Te, Hg or Tl can be too wide as well as too narrow."]}, "run_times": {"this_property": ["Our DFT code, r²SCAN single point (12 atoms, 48 k-points): 9 s on 4 vCPUs (AMD EPYC).", "Our DFT code, HSE06 single point with band energies (12 atoms, 80 k-points, bands at 4 k-points): 2.6 min on 16 vCPUs (AMD EPYC).", "Our DFT code, HSE06 single point (12 atoms, 80 k-points): 82 s on 16 vCPUs (AMD EPYC).", "Our DFT code, r²SCAN single point with band energies (12 atoms, 96 k-points, bands at 4 k-points): 12 s on 4 vCPUs (AMD EPYC).", "Our DFT code, r²SCAN DFPT Γ-point phonons, permittivity and Born charges with their ground state (12 atoms, 120 k-points, further k-points of its own for the field's response): 58 s on 16 vCPUs (AMD EPYC).", "pydefect, finite-size charge corrections, 12 runs: 2 to 4 s each on 4 vCPUs (AMD EPYC), summing to 35 s.", "Its runs, timed or not, include those on the perfect crystal, and the semilocal search for the defect's structures."]}}